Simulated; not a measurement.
{"formula": "Ti3VRh2", "space_group": "P4/mmm", "property": "magnetocrystalline anisotropy and orbital moments", "method": {"name": "r²SCAN with spin–orbit coupling, in the projected form, by second variation, summed by tetrahedra", "program": "dft", "known_error": "On 20 ferromagnetic metals in our tests, given their measured structures and orders, it had the measured easy direction for 16 and the anisotropy constant within a factor of two for 10, but another order can reverse its sign. r²SCAN has no unique form for spins that can tilt. On 60 random magnets with small cells, in the DFT code but with smearing, older PAW data and coarser k-meshes, the spin–orbit part in its multicollinear form, which we trust less, differed from the projected form's by a median of 21%, and had the other sign for 6. In the projected form, second variation came within 10% of self-consistent runs for 56 of the 58 of those that had both."}, "notes": ["In the calculated order, spins are opposed in half of the V–V pairs at 3.10 Å and in half at 4.38 Å. The real crystal's pattern can be another.", "The anisotropy is for 0 K, and includes the dipolar energy. We haven't tested the orbital moments against measurements.", "An element's sites are numbered as they come in the structure.", "The remaining notes are on the crystal's structure and ground state.", "r²SCAN can give a metal moments that are too large, or that the real one lacks, and can choose the wrong order."], "caution": "The crystal's structure or ground state is in some doubt; see the notes after the results.", "structure": {"cell": {"a": 3.097, "c": 9.302}, "sites": [["Ti", "1a", 0, 0, 0], ["Ti", "2g", 0, 0, 0.3346], ["V", "1d", 0.5, 0.5, 0.5], ["Rh", "2h", 0.5, 0.5, 0.1607]], "relaxed_in": "r²SCAN", "starting_structure": "a calculated one from the Alexandria database"}, "values": {"anisotropy_constant_MJ_per_m3": 0.0067, "anisotropy_energy_meV_per_magnetic_atom": 0.0037, "easy_axis": "[1 −1 0]", "hard_axis": "c", "direction_is_clear_of_the_k_point_error": false, "orbital_moments_μB": {"spins along [1 −1 0]": {"V": -0.013}, "spins along [110]": {"V": -0.014}}}, "ground_state": {"method": "r²SCAN", "program": "dft", "energy_above_hull_meV_per_atom": 21, "magnetic_order": "antiferromagnetic"}, "notes_on_the_results": {"notes": ["Spin–orbit coupling is added to the collinear state by second variation. In r²SCAN the spin moments within atomic spheres are Ti2 ±0.07, V ±1.32 μB.", "The easiest direction comes out as [1 −1 0]. Spins along [110] cost 0.0037 meV per magnetic atom more, and along c, the hardest, 0.0093. The barrier between the first two is K = 0.0067 MJ/m³, to within about 0.0040 from the k-points and how they are summed. K is too near its error, so which direction is easier isn't settled. The order has less symmetry than the crystal, and this is for the domain whose spins are reversed by the shortest step along [1 −1 0] and kept by that along [110].", "In meV per magnetic atom, the energy along [110] less that along [1 −1 0] is made of +0.0125 from spin–orbit coupling in second variation with smearing, −0.0044 from removing the smearing and −0.0044 from the dipolar fields between the atoms (without a sample's shape). Half the change in each element's spin–orbit energy is Ti −0.0018, V +0.0017, Rh +0.0130. That splits what two elements cause together equally between them, and would add up to the first part if second order were exact.", "Orbital moments are means over a site's atoms, projected on orthogonalised (Löwdin) atomic orbitals, in second variation, and positive where parallel to the atom's spin.", "The dipolar part is summed over the spin density of the run without spin–orbit coupling. It leaves out each atom's field on itself, taking an atom to be all the points that lie nearest to it. With touching spheres as the atoms, it would be −0.0043 meV per magnetic atom, in place of −0.0044.", "In its projected form, r²SCAN sees the spin density only along the direction that is being tested, so a tilt of the spins away from that direction has no exchange field.", "The finest k-mesh has 1,200 points. The directions' energies are summed on it by tetrahedra, which have no smearing but converge more slowly with the k-mesh. The density, the spin and orbital moments and the elements' shares have a Gaussian smearing of 0.1 eV. The PAW data and the cutoff, of 495 eV, are the defaults of the DFT code.", "The remaining notes are on the crystal's structure and ground state.", "Another structure of this formula, one built by analogy with a form of Ti₃VGa₂, in space group Cmmm, lies 18 meV per atom below the crystal.", "In its magnetic order, a distortion strains the crystal by up to 0.2% and shifts atoms by up to 0.03 Å, which is averaged out in the structure that is given."]}, "run_times": {"this_property": ["r²SCAN single point (24 atoms, 150 k-points, spin-polarised): 31 s on 16 vCPUs (Intel Xeon).", "NumPy and SciPy, dipolar sum over the spin density: 8 s on 16 vCPUs (Intel Xeon).", "r²SCAN single point with force-theorem magnetic anisotropy, continued from the converged state (24 atoms, 150 k-points, 1,200-point k-mesh for the non-self-consistent bands, spin-polarised): 6.7 min on 16 vCPUs (Intel Xeon).", "Together these used 2.0 vCPU-hours."]}}